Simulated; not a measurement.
{"formula": "Fr2RaNb2O7", "space_group": "C2/m", "property": "band gap under pressure", "method": {"name": "r²SCAN, from cells of slightly less and more volume with the shape and atoms relaxed, at 0 K", "program": "dft", "known_error": "In our tests of r²SCAN on nine mostly stiff crystals without moments, the gap's dE/d ln V was on average 1.0 eV from the measured one and its dE/dP 7 meV per GPa, though a soft crystal's error per GPa can be many times that."}, "notes": ["The slopes leave out spin–orbit coupling, which can change them.", "The remaining notes are on the crystal's structure and ground state.", "Nearly all the compounds of Fr and Ra from which the hull is built are copies of like elements' compounds, so a missing competing phase is likelier than usual.", "The gap in r²SCAN is typically 20 to 30% too narrow, by our tests."], "structure": {"cell": {"a": 5.88, "b": 5.856, "c": 12.716, "beta": 103.11}, "sites": [["Fr", "4i", 0.191, 0, 0.377], ["Ra", "2a", 0, 0, 0], ["Nb", "4i", 0.3888, 0, 0.8258], ["O", "2b", 0, 0.5, 0], ["O", "4i", 0.3485, 0, 0.6788], ["O", "8j", 0.178, 0.2454, 0.836]], "relaxed_in": "r²SCAN", "starting_structure": "a guess, made by putting other elements into another crystal's structure, with its cell estimated from like compounds, by learned potentials and a fit to DFT's volumes"}, "values": {"gap_slope_with_pressure_meV_per_GPa": -88.5, "gap_slope_with_log_volume_eV": 3.13, "least_direct_gap_slope_with_log_volume_eV": 3.5, "hydrostatic_bulk_modulus_GPa": 35.3}, "ground_state": {"method": "r²SCAN", "program": "dft", "energy_above_hull_meV_per_atom": 13, "band_gap_eV": 2.77, "band_gap_with_spin_orbit_eV": 2.75, "magnetic_order": "none"}, "notes_on_the_results": {"notes": ["With 2% less and more volume (steps of 0.02 in ln V), and the shape and atoms relaxed, the pressure changes by +0.84 and −0.57 GPa, which is a bulk modulus of 35.3 GPa. Each 1% of volume changes a by 0.17%, b by 0.14% and c by 0.66%, and the angles too.", "The r²SCAN gap changes by −62 meV when squeezed and by +63 meV when stretched, so dE/d ln V is 3.13 eV and dE/dP is −88.5 meV per GPa.", "The least direct gap changes by −70 meV when squeezed and by +70 meV when stretched, so its dE/d ln V is 3.50 eV and its dE/dP is −99.2 meV per GPa."]}, "run_times": {"this_property": ["r²SCAN relaxation in a fixed cell, 9 runs (12 atoms, 192 k-points): from 20 s (1 step) to 90 s (7 steps) on 16 vCPUs, summing to 7.5 min.", "r²SCAN single point with band energies, 3 runs (12 atoms, 48 k-points, bands at 50 k-points): 11 to 12 s each on 4 vCPUs (AMD EPYC), summing to 34 s.", "Together these used 2.1 vCPU-hours."]}}